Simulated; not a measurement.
{"formula": "Rb5As2Br2", "space_group": "Cmce", "property": "band gap", "method": {"name": "HSE06, without phonons or spin–orbit coupling", "program": "dft", "known_error": "We have no test on such magnets, and in our tests on 44 magnetic insulators of 3d metals HSE06 missed the measured gap by 0.7 eV on average."}, "notes": ["Coordinates of k are in the reciprocal axes of the conventional cell.", "The remaining notes are on the crystal's structure and ground state.", "r²SCAN+rVV10 can choose the wrong magnetic order, or give one to a crystal that really has none."], "structure": {"cell": {"a": 17.799, "b": 8.672, "c": 8.692}, "sites": [["Rb", "4a", 0, 0, 0], ["Rb", "16g", 0.1398, 0.1748, 0.3266], ["As", "8f", 0, 0.0983, 0.5984], ["Br", "8d", 0.2057, 0, 0]], "relaxed_in": "r²SCAN+rVV10", "starting_structure": "a calculated one from the Alexandria database"}, "values": {"band_gap_eV": 0.64, "gap_type": "indirect", "valence_top_at": "zone-boundary point k = (0.5, 0.5, 0.5)", "conduction_bottom_at": "zone-boundary point k = (1, 0, 0)", "least_direct_gap_eV": 0.7, "least_direct_gap_at": "Γ", "sizes_of_the_largest_moments_within_atomic_spheres_μB": {"As": 0.15}}, "ground_state": {"method": "r²SCAN+rVV10", "program": "dft", "energy_above_hull_meV_per_atom": 10, "band_gap_eV": 0.17, "magnetic_order": "antiferromagnetic"}, "run_times": {"this_property": ["HSE06 single point with band energies, 2 runs (18 atoms, 3×3×3 k-mesh, spin-polarised): 50 s (bands at 5 k-points) and 62 s (bands at 6 k-points) on 32 vCPUs (Intel Xeon)."]}}